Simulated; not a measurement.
{"formula": "Mg2CdZnSe4", "space_group": "I-42m", "property": "point defect", "of": {"defect": "Al on Zn's site"}, "method": {"name": "r²SCAN+rVV10 supercell at one k-point, searched from several starting structures in PBEsol, corrected for its size, and set against HSE06's band edges", "program": "VASP 6.6.1, with our DFT code for the band edges and the permittivity, and pydefect 0.10.1 for the correction", "known_error": "Twenty donors' levels were 0.15 eV from measured ones on average, but the seven deeper than 0.1 eV were 0.4 off and the worst 1.4; formation energies were 0.5 eV off for Schottky and Frenkel pairs, nearly all in halides, and a like calculation of neutral oxygen vacancies was 0.8 eV off."}, "notes": ["Charges from +1 to −1 were calculated, in a supercell of 48 atoms whose images lie 11.0 Å apart. There, at one mean-value k-point, away from Γ, VASP relaxed eleven defect structures with PBEsol, and then, with r²SCAN+rVV10, the best at each charge that the defect held. A relaxation stops, often at its first step in the second functional, once it is predicted to gain under 4 meV more in the first or 8 meV in the second, and that gain is counted. One that runs out of steps may have up to 50 meV left. The size correction (after Kumagai and Oba) uses a static permittivity of 7.9 to 8.1 by axis.", "The remaining notes are on the crystal's structure and ground state.", "The gap in r²SCAN+rVV10 is typically 20 to 30% too narrow, by our tests."], "caution": "Some of these results are doubtful; see the notes after them.", "structure": {"cell": {"a": 5.918, "c": 11.706}, "sites": [["Mg", "4d", 0, 0.5, 0.25], ["Cd", "2a", 0, 0, 0], ["Zn", "2b", 0, 0, 0.5], ["Se", "8i", 0.2359, 0.2359, 0.3755]], "relaxed_in": "r²SCAN+rVV10", "starting_structure": "a calculated one from the Alexandria database"}, "values": {"host_band_gap_eV": 2.71, "stable_charges": [1, 0], "transition_levels": [{"charges": "+1/0", "above_valence_band_eV": 2.68, "below_conduction_band_eV": 0.04, "kind": "shallow donor"}], "formation_energy_with_fermi_level_at_valence_band_top_eV": {"+1": -1.83, "0": 0.84}, "formation_energy_with_fermi_level_in_mid_gap_eV": -0.48, "growth_for_these_energies": {"favours_the_defect": "most", "chemical_potentials_from_elements_at_0_K_eV": {"Al": -0.44, "Zn": -0.2}, "in_equilibrium_with": ["the phases into which the crystal would decompose, in its place", "elemental Cd", "solid CdSe from the Materials Project", "solid ZnSe from the Materials Project", "solid CdAl₂Se₄ from the Materials Project"]}}, "ground_state": {"method": "r²SCAN+rVV10", "program": "our DFT code", "energy_above_hull_meV_per_atom": 20, "magnetic_order": "none"}, "notes_on_the_results": {"notes": ["Aligned by the mean electrostatic potential, HSE06's valence-band top lies 0.32 eV below r²SCAN+rVV10's, and its conduction-band bottom 0.17 eV above r²SCAN+rVV10's, whose gap is 2.22 eV with the supercell's settings. Unless it is said below, a deep level stays put while those edges move, so its depth changes by that edge's shift.", "The level (+1/0) is shallow: no deeper state of its electron was found by a search that began in PBEsol, and a hydrogen-like model with a calculated band mass of 0.18 free-electron masses binds it by roughly 0.038 eV.", "At a charge of +1, it has 4 Se at 2.40 Å, where Zn had 4 Se at 2.45 Å.", "These energies put the crystal 20 meV per atom above its competing phases of other formulas, which is within the functional's error, so it is taken as level with them, which narrows the chemical potentials' range or fixes them.", "With the Fermi level at the valence-band top, the formation energy is 4.43 eV at a charge of −1. By these runs that charge is never stable, and in a larger cell the defect may not keep it.", "With the Fermi level less than 1.83 eV above the valence-band top its energy is below zero, so it would form until it had pushed the Fermi level back.", "Only the nearest neighbours are listed, so longer bonds may be left out. HSE06 often makes so wide a gap too narrow, by a few tenths of an eV or, in the widest, by over 2 eV, so levels may lie further from one edge or both than is given, and one just inside the true gap may be missed. The edges' error also passes into the formation energies of charged states, and of those with a shallow or localised carrier."]}, "run_times": {"this_property": ["Our DFT code, r²SCAN single point, 2 runs (8 atoms): 6 s (75 k-points) and 11 s (200 k-points) on 4 vCPUs.", "Our DFT code, r²SCAN single point with band energies, 3 runs (8 atoms): from 5 s (75 k-points, bands at 3 k-points) to 17 s (75 k-points, bands at 49 k-points) on 4 vCPUs, summing to 30 s.", "Our DFT code, HSE06 single point (8 atoms, 75 k-points): 55 s on 16 vCPUs (AMD EPYC).", "Our DFT code, r²SCAN DFPT Γ-point phonons, permittivity and Born charges with their ground state (8 atoms, 75 k-points, further k-points of its own for the field's response): 23 s on 16 vCPUs (AMD EPYC).", "pydefect, finite-size charge corrections, 10 runs: 2 to 4 s each on 4 vCPUs (AMD EPYC), summing to 29 s.", "Its runs, timed or not, include those on the perfect crystal, and any on an element, but not those behind its hull of competing phases."]}}